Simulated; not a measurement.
{"material": "amorphous Hf₈₉Al₁₁ oxide", "nominal_atomic_percent": {"Al": 3.74, "Hf": 30.22, "O": 66.04}, "how_its_cells_were_made": "The learned potential PET-MAD-S 1.6 cooled 6 melts of about 101 atoms (starting temperature 4000 to 4500 K) at 91 to 260 K/ps, with its pressure corrected to DFT's, to 45% of their starting temperature, and then to 300 K in a few ps. VASP, in r²SCAN+rVV10 without spin, then relaxed each glass's atoms and volume at 0 K. Springs kept the hot anions from pairing. So fast a quench leaves more disorder than a real glass has, and the composition may really crystallise or unmix.", "cell": "Number 4 of 6. One cell's values scatter about the glass's.", "atoms_in_the_cell": {"Al": 4, "Hf": 31, "O": 68}, "structure": {"method": "A learned potential's quench, last relaxed in r²SCAN+rVV10 by our DFT code.", "cubic_cell_side_angstrom": 10.852, "positions_angstrom": {"Al": [[2.64, 2.11, 5.17], [0.6, 5.07, 8.69], [1.02, 9.51, 1.28], [5.01, 1.58, 7.12]], "Hf": [[9.45, 7.96, 10.37], [7.33, 0.01, 0.2], [6.68, 3.9, 2.05], [6.75, 7.09, 2.72], [9.14, 2.22, 10.11], [4.25, 9.99, 4.96], [9.85, 0.82, 2.81], [3.06, 7.43, 8.45], [7.94, 9.29, 4.84], [9.6, 6.92, 6.7], [9.76, 3.87, 4.0], [0.68, 10.2, 5.58], [3.75, 4.67, 3.14], [5.61, 9.2, 7.92], [7.39, 4.13, 7.21], [1.83, 5.38, 5.66], [2.6, 7.84, 3.25], [4.73, 1.09, 2.45], [5.55, 2.83, 10.13], [2.56, 2.13, 8.6], [0.74, 10.37, 8.95], [10.38, 2.42, 6.58], [10.2, 6.98, 3.17], [9.48, 5.09, 0.61], [6.11, 6.15, 9.94], [7.48, 1.61, 4.87], [5.07, 6.63, 5.93], [1.35, 2.19, 1.11], [8.63, 10.13, 7.85], [4.44, 8.77, 0.51], [3.14, 5.17, 0.15]], "O": [[2.46, 3.95, 1.66], [0.56, 0.31, 1.55], [1.27, 1.3, 10.02], [6.05, 5.01, 6.05], [9.17, 2.93, 8.19], [3.58, 6.27, 4.53], [10.23, 5.76, 9.7], [5.81, 0.38, 4.2], [8.76, 1.15, 1.05], [10.44, 5.05, 2.51], [4.64, 1.6, 8.84], [0.07, 2.56, 2.72], [7.93, 2.98, 3.29], [3.38, 3.4, 10.03], [2.01, 5.83, 9.46], [7.0, 9.99, 9.15], [1.16, 1.36, 5.67], [6.34, 7.81, 4.66], [7.94, 6.54, 10.34], [5.96, 7.52, 0.96], [8.24, 5.88, 7.53], [7.19, 1.66, 9.7], [1.57, 8.63, 8.13], [3.16, 6.34, 1.94], [4.22, 8.46, 6.52], [0.75, 8.35, 2.57], [9.61, 8.44, 8.35], [6.23, 4.33, 8.94], [10.03, 7.02, 1.14], [9.65, 1.74, 4.71], [5.25, 4.69, 0.46], [4.38, 8.86, 3.29], [8.48, 8.1, 3.26], [6.02, 2.05, 1.11], [5.52, 10.39, 1.07], [2.68, 3.8, 4.6], [8.07, 0.2, 6.15], [3.24, 6.01, 7.01], [0.39, 9.11, 10.57], [8.34, 9.21, 0.51], [10.74, 10.3, 3.9], [2.72, 9.08, 1.34], [5.1, 10.76, 6.72], [2.23, 0.29, 7.92], [8.62, 3.46, 5.78], [10.48, 0.16, 7.26], [0.31, 3.92, 5.46], [6.41, 2.35, 6.49], [5.52, 7.09, 8.17], [9.76, 8.77, 5.71], [3.38, 0.87, 4.19], [5.66, 5.45, 3.1], [2.31, 9.25, 4.89], [8.11, 0.0, 3.55], [0.46, 5.99, 7.15], [4.18, 9.17, 9.4], [1.04, 3.43, 8.0], [7.32, 8.78, 6.83], [3.13, 1.32, 1.42], [9.47, 0.26, 9.49], [10.65, 3.39, 0.1], [9.42, 5.98, 4.86], [4.08, 6.87, 10.28], [4.97, 3.04, 3.09], [3.51, 2.38, 6.69], [1.11, 6.67, 4.36], [7.96, 3.75, 0.31], [7.94, 5.58, 2.14]]}}, "density": {"method": "The volume that VASP's r²SCAN+rVV10 gave after the learned potential's quench.", "known_error": "It was 4% from the measured density (root mean square) in 45 oxide glasses and dense films.", "g_per_cm3": 8.74}, "thermal_conductivity": {"method": "Calculated by the harmonic theory of Allen and Feldman, in r²SCAN+rVV10 without spin, by our plane-wave PAW DFT code. That relaxed the cell's atoms again at its volume, to 0.003 eV/Å, and found its force constants by perturbation theory, at 500 eV and Γ. They were interpolated to 4×4×4 wavevectors, with the long-ranged forces of the Born charges. A mode's diffusivity sums its couplings to the others by the heat flux, and we gave that sum's delta function a Gaussian's standard deviation of 1.1 meV, which is four spacings of the lower half of the modes. The modes have Bose–Einstein statistics, and the structure is frozen at every temperature. Anharmonicity, the long free paths of sound waves, any electrons' heat and a film's interfaces are left out.", "known_error": "It usually reads low, and it failed its check on films. For about 55 bulk oxide glasses at room temperature, it gave a median 0.8 of the measured value, and 0.65 to 1.1 for eight in ten. About a quarter of those were measured as diffusivities, which we multiplied by our own heat capacities. For 19 oxide and nitride films the median was 0.8 too, but that range was 0.5 to 1.6, and it predicted the changes between one laboratory's films no better than assuming none. In–Zn and In–Ga–Zn oxides read 0.45 to 0.75, and no oxide of Hf or Zr could be checked. Other temperatures are nearly unchecked, and the cold values can be much lower still, as Si₃N₄'s was at 100 K.", "at_300_k_w_per_m_k": 0.832, "along_x_y_and_z_at_300_k_w_per_m_k": [0.848, 0.829, 0.819], "by_temperature_w_per_m_k": {"100 K": 0.415, "150 K": 0.567, "200 K": 0.683, "250 K": 0.769, "300 K": 0.832, "400 K": 0.911, "500 K": 0.955, "600 K": 0.982}}, "dielectric_response": {"method": "Perturbation theory in r²SCAN+rVV10 by our DFT code, on a shifted 2×2×2 mesh, with the ions' part from the harmonic modes at Γ. One soft mode can dominate that part in a cell.", "known_error": "These weren't themselves checked against measurements. In 356 oxide cells both constants were a median 2% above those of a method in VASP, whose static constant erred by about 25% against measured oxides. That one was 1.6 to 1.8 times too high for five of nine films with much La or Zr, and only 0.4 to 0.6 of the four highest measured constants, those of Nb₂O₅, SrTa₂O₆, LaLuO₃ and a bismuth borate.", "electronic_dielectric_constant": 4.17, "static_dielectric_constant": 17.1, "mean_born_charges_e": {"Al": 3.05, "Hf": 4.9, "O": -2.41}}, "notes_on_the_results": {"remarks": ["1 of the 6 melts showed Bragg peaks at first, and ended amorphous only when cooled again, faster."]}, "run_times": ["r²SCAN+rVV10 relaxation, perturbation theory with a field and Allen–Feldman sums in our DFT code (103 atoms): 742 s on 16 vCPUs (AMD EPYC)."]}